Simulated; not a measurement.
{"series": "The hops that limit the travel of guests with a vacancy of Ga in zinc-blende GaP, at the charge -3", "what_changes": "the guest", "about": "These values are gathered from the members' own records, and the series may have further members that aren't given here. A pair of members is compared in the methods that have both. The methods disagree on it if two put it in opposite orders, each by more than any stated margin, and it's otherwise too close to tell if one is within that margin. Signs are counted likewise. A percentage is null where the mean size is within the margin. Agreement between methods doesn't show that they're right.", "quantities": [{"quantity": "the migration volume, in Å³", "methods_and_checks": ["Plane-wave PAW DFT, from supercells' stresses, with each method on its own lattice. This kind missed its check against measurements. The main methods missed five measured migration volumes, all small, by 93% of their mean size on average. Only one was in a host with a gap, germanium, where r²SCAN has the right sign but over twice the size. No saddle's anisotropy was checked. A migration volume can depend on the supercell's size, mostly in oxides and Ge. In r²SCAN a larger supercell changed 13 of 77 migration volumes by over 10% and 0.5 Å³, with a median of 19% among those. Ten of them were among the 32 in oxides, and two among the five in Ge."], "members": [{"member": "Al on a site of Ga paired with a vacancy of Ga", "note": "The atom that moves most is Ga.", "r²SCAN": 0.2, "HSE06": -0.1, "PBEsol": 1.0}, {"member": "Sc on a site of Ga paired with a vacancy of Ga", "note": "The atom that moves most is Ga.", "r²SCAN": -1.1, "HSE06": -1.5, "PBEsol": -0.7}, {"member": "Y on a site of Ga paired with a vacancy of Ga", "note": "The atom that moves most is Ga.", "r²SCAN": 0.5, "HSE06": 0.5, "PBEsol": -0.9}], "agreement": {"margin": 0.7, "all methods": {"on_each_member's_sign": {"agree": 0, "disagree": 0, "too_close_to_tell": 3}, "on_each_pair's_order": {"agree": 1, "disagree": 0, "too_close_to_tell": 2}}, "HSE06 against r²SCAN": {"on_each_member's_sign": {"agree": 1, "disagree": 0, "too_close_to_tell": 2}, "on_each_pair's_order": {"agree": 2, "disagree": 0, "too_close_to_tell": 1}, "mean_difference": -0.233, "mean_absolute_difference_as_percent_of_the_mean_size": null, "mean_absolute_difference_in_changes_between_members_as_percent_of_their_mean_size": 25.0}, "PBEsol against r²SCAN": {"on_each_member's_sign": {"agree": 0, "disagree": 0, "too_close_to_tell": 3}, "on_each_pair's_order": {"agree": 1, "disagree": 0, "too_close_to_tell": 2}, "mean_difference": -0.0667, "mean_absolute_difference_as_percent_of_the_mean_size": null, "mean_absolute_difference_in_changes_between_members_as_percent_of_their_mean_size": 137.5}}}]}